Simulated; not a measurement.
{"formula": "Sr2NbVO6", "space_group": "I4/m", "property": "band gap", "method": {"name": "HSE06, without phonons or spin–orbit coupling", "program": "dft", "known_error": "In our tests on seven magnetic oxides of Ti or V, HSE06's gap was 0.9 to 2.2 eV wider than the measured one."}, "notes": ["Whether the gap is direct is judged in the zone of the magnetic cell, which is twice as large as the crystal's primitive cell and folds its bands.", "HSE06 can hold up moments and open a false gap in a compound that is really a metal, as many with one d electron or a mixed valence are.", "The remaining notes are on the crystal's structure and ground state.", "r²SCAN+U can choose the wrong magnetic order, or give one to a crystal that really has none.", "With a U, an order of the d orbitals can distort a crystal far more than it really does."], "values": {"band_gap_eV": 1.72, "gap_type": "indirect", "least_direct_gap_eV": 1.8, "sizes_of_the_largest_moments_within_atomic_spheres_μB": {"V": 1.47}}, "structure": {"cell": {"a": 5.546, "c": 8.082}, "sites": [["Sr", "4d", 0, 0.5, 0.25], ["Nb", "2a", 0, 0, 0], ["V", "2b", 0, 0, 0.5], ["O", "4e", 0, 0, 0.2454], ["O", "8h", 0.2149, 0.2863, 0]], "relaxed_in": "r²SCAN+U (U = 1 eV on V)", "starting_structure": "a calculated one from the Open Quantum Materials Database"}, "ground_state": {"method": "r²SCAN+U", "program": "dft", "energy_above_hull_meV_per_atom": 0, "band_gap_eV": 0.53, "magnetic_order": "antiferromagnetic"}, "notes_on_the_results": {"notes": ["The remaining notes are on the crystal's structure and ground state.", "The crystal's relaxation began in space group Fm-3m with 10 atoms in the primitive cell, and didn't keep that symmetry."]}, "run_times": {"this_property": ["HSE06 single point with band energies (20 atoms, 32 k-points, bands at 1 k-point, spin-polarised): 28 s on 16 vCPUs (AMD EPYC)."]}}